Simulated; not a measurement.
{"formula": "Cs2RuBr6", "space_group": "Fm-3m", "property": "altermagnetism and spin splitting", "method": {"name": "r²SCAN+rVV10", "program": "dft", "known_error": "Its classing of a given order agreed with a second analysis for all 137 antiferromagnets in our tests, so it is as sure as the calculated order and structure."}, "notes": ["In the calculated order, spins are opposed in half of the Ru–Ru pairs at 7.48 Å and in all at 10.57 Å. The real crystal's pattern can be another.", "The remaining notes are on the crystal's structure and ground state.", "Without a U, the gap in r²SCAN+rVV10 of a compound with moments on an open d shell can be several times too narrow.", "r²SCAN+rVV10 can choose the wrong magnetic order, or give one to a crystal that really has none."], "caution": "The crystal's structure or ground state is in some doubt; see the notes after the results.", "structure": {"cell": {"a": 10.572}, "sites": [["Cs", "8c", 0.25, 0.25, 0.25], ["Ru", "4a", 0, 0, 0], ["Br", "24e", 0.2365, 0, 0]], "relaxed_in": "r²SCAN+rVV10", "starting_structure": "a calculated one, made by putting other elements into a structure from the Materials Project or the Crystallography Open Database and relaxing it with the learned potential PET-OMat"}, "values": {"is_altermagnet": false, "largest_spin_moment_within_a_sphere_μB": 1.43}, "ground_state": {"method": "r²SCAN+rVV10", "program": "dft", "energy_above_hull_meV_per_atom": 0, "magnetic_order": "antiferromagnetic"}, "notes_on_the_results": {"notes": ["It isn't an altermagnet, since a translation takes one spin's atoms to the other's, which makes the two spins' bands the same at every k-point. None of the orders that were searched is one.", "The remaining notes are on the crystal's structure and ground state.", "A distortion to a lower symmetry strains the crystal by up to 1.3% and shifts atoms by up to 0.02 Å, which is averaged out in the structure that is given.", "The ground state leaves out spin–orbit coupling, which is strong on Ru, and can change or remove the moments, and with them the order and any gap."]}}